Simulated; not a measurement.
{"subject": "4H-SiC with B on 2.78% of the C sites (1.3×10²¹ cm⁻³)", "series": ["Dopants on 2.78% of the C sites of 4H-SiC (1.3×10²¹ cm⁻³)", "B on C in 4H-SiC"], "host": {"name": "4H-SiC", "space_group": "P6_3mc", "conventional_vectors_ang": {"a": [1.539, -2.665, 0.0], "b": [-3.078, 0.0, 0.0], "c": [0.0, 0.0, -10.077]}, "about": "Its lattice was relaxed beforehand in our DFT code, with r²SCAN.", "conduction_edge_at": "M", "valence_edge_at": "Γ"}, "cell": {"about": "One neutral dopant in a periodic cell with the undoped lattice, so the dopants form an ordered array, all of them substitutional, with no pairs, clusters or compensating defects. It doesn't show whether so much can be dissolved, or how much of it would be active in a real sample. In particular, one neutral dopant can't form a negative DX centre by taking another's electron.", "formula": "Si36C35B", "nearest_dopants_apart_ang": 9.2, "vectors_ang": [[9.233, 0.0, 0.0], [-4.617, 7.996, 0.0], [0.0, 0.0, 10.077]]}, "structure": {"method": "r²SCAN in VASP 6.6.1 (our patched build), on a k-mesh of 3×3×3, through Γ, with our own optimiser. PBEsol first relaxed 12 starts with no symmetry in a cell of 72 atoms: the dopant on each of the 2 distinct sites, and on the best one or two, with its neighbours moved out or in, with a bond broken in either of two ways, and shaken. r²SCAN then relaxed the lowest few there, each with the symmetry that it nearly had, and the best once more with no symmetry and a bond stretched. A form with less symmetry is taken only if it's lower by about 0.03 eV. In r²SCAN, a dopant whose valence differs from the replaced atom's began with a moment, and unless one is given lost it, or was lower without it. A hybrid's own relaxation, which wasn't run, might trap a carrier that this leaves free.", "site": "C 2a, beside 4 Si (quasi-cubic)", "point_group": "3m", "keeps_the_site's_symmetry": true, "dopant's_move_ang": 0.02, "bonds_ang": ["Si 1.916", "Si 1.939", "Si 1.939", "Si 1.939"], "the_replaced_atom's_bonds_ang": ["Si 1.886", "Si 1.886", "Si 1.886", "Si 1.889"], "atoms_near_the_dopant_ang": ["B 0.000 0.000 0.000", "Si 0.000 0.000 -1.915", "Si -1.573 -0.908 0.681", "Si 1.573 -0.908 0.681", "Si 0.000 1.816 0.681", "C -1.549 2.677 0.018", "C 1.544 -2.680 0.018", "C 3.093 0.003 0.018", "C 1.549 2.677 0.018", "C -3.093 0.003 0.018", "C -1.544 -2.680 0.018", "C 0.000 -1.793 -2.524", "C -1.552 0.896 -2.524", "C 1.552 0.896 -2.524", "C -1.556 -0.898 2.568", "C 1.556 -0.898 2.568", "C 0.000 1.796 2.568", "Si 0.000 0.000 3.162", "Si -1.538 2.661 -1.872", "Si 1.535 -2.662 -1.872", "Si 3.073 0.002 -1.872", "Si 1.538 2.661 -1.872", "Si -3.073 0.002 -1.872", "Si -1.535 -2.662 -1.872", "Si -3.078 1.777 0.655", "Si 0.000 -3.554 0.655", "Si 3.078 1.777 0.655"], "other_forms": [{"energy_over_it_eV": 0.05, "site": "C 2b, beside 4 Si (hexagonal)", "point_group": "3m", "keeps_the_site's_symmetry": true, "dopant's_move_ang": 0.02, "bonds_ang": ["Si 1.922", "Si 1.938", "Si 1.938", "Si 1.938"]}], "notes": ["Another site or form lies close, and the other methods might prefer it."]}, "lattice_strain": {"method": "r²SCAN in VASP 6.6.1 (our patched build): the doped cell's stress, less the undoped cell's and corrected for the plane waves' cutoff and the forces left on its atoms, over the host's stiffness. This is the strain that would free the cell, to first order, averaged over the dopant's orientations. It includes the free carriers' own effect. The bands below are at the undoped lattice, and the gap's further change is the undoped host's under this strain, in r²SCAN.", "known_error": "Against measured lattices, for 17 dopants in Si, Ge, diamond, GaAs, GaSb and two oxides, the median error in the strain over the dopants' density was 0.25 Å³, or 9%, with every sign right, which passed our check. In those oxides, Nb's in SrTiO₃ was 1% too large, and Sn's in In₂O₃ 37% too small. It has no layered host.", "mean_linear_strain_percent": 0.215, "by_axis_percent": {"across c": 0.15, "along c": 0.345}, "linear_strain_over_the_dopants'_density_ang3": 1.6, "gap's_further_change_eV": -0.015}, "bands": {"method": "Each method is a self-consistent run in VASP 6.6.1 (our patched build) on the structure above, with a Gaussian smearing of 0.08 eV and no spin–orbit coupling. Our own script unfolds its orbitals by projecting them on the host's Bloch states. A doped cell's band edge is where most of the weight of the host's edge state has gone, so the dopant's own states may lie in the gap beyond it. Where the dopant splits degenerate states, an edge or valley is the mean of those that fold onto one k-point of the cell. Changes are from the same cell with no dopant, and an edge's own shift is against the mean potential at the cores of the host's atoms beyond the dopant's neighbours. A share on an atom is that of the weight within all the atoms' spheres. Carriers count as free where over half of their orbital (or 35%, if that gives a whole number of them) lies on the host's few states nearest the edge, or nearly all on its nearest dozen, and the edge itself holds some. Two filled orbitals that share one such state evenly count as one. The plane waves reach 430 eV, with the PAW files B_GW, C_GW and Si_GW. Levels are from the doped cell's valence edge, and their ranges are over the k-points that were run. The dopant's own are the states with over a quarter of their weight on it, within the energies that were looked at. For these levels, an edge that isn't well defined is taken as the undoped cell's, aligned by the potential at the cores, or, in a cell with no free carriers or partly filled band, as its lowest empty level, if that is higher.", "known_error": "Which of a dopant's carriers are bound, and its own levels, weren't checked against measurements, and one dopant in a cell can't be a mixture of charge states. Mo on 6.25% of In₂O₃'s In sites has no free electrons here in HSE06, though measured Mo-doped films have 2 to 5×10²⁰ cm⁻³. In our tests on F in ZnO and Al in Si, a cutoff of 620 eV with finer grids moved the meta-GGAs' change of gap, Fermi level and mass by at most 1%. For Al in 54 atoms of Si, a finer k-mesh moved HSE06's by 3%, 1% and under 1%. The array's shape matters. For 147 dopants in two shapes of cell, scaled to one concentration, r²SCAN's change of gap differed by a median of 0.012 eV (28% of it), and for one in ten by over 0.04 eV, or more than its own size.", "HSE06, a screened hybrid": {"k_mesh": "2×2×2, shifted off Γ", "spin": "It was started with a moment, and the array's moments are all parallel. An edge's level is the two spins' mean.", "outcome": "The dopant mixes so strongly with the host's valence band that its holes are neither clearly free nor clearly bound, so they are given no number, Fermi level or mass.", "moment_bohr_magnetons": {"in_the_dopant's_sphere": 0.18, "in_its_neighbours'": 0.11}, "undoped_gap_eV": 3.137, "conduction_edge": {"shift_eV": 0.078, "weight_kept_percent": 99, "on_the_dopant_percent": 0.9, "split_in_the_minority_spin_between": [{"shift_eV": 0.067, "weight_percent": 87}, {"shift_eV": 0.2, "weight_percent": 12}], "minority_spin_over_majority_eV": 0.011}, "valence_edge": {"note": "It isn't well defined, since the dopant spreads its weight over levels that lie well apart.", "split_in_the_minority_spin_between": [{"shift_eV": -0.205, "weight_percent": 55}, {"shift_eV": 0.736, "weight_percent": 43}]}, "impurity_bands_in_the_gap": [{"spin": "minority", "range_at_its_few_k_points_eV": [0.5, 0.74], "on_the_dopant_percent": 21, "on_its_neighbours_percent": 21, "can_hold_electrons": 1}], "energies_looked_at_eV": [-0.6, 6.4], "notes": ["Its k-mesh is too coarse to give a wide band's mean level or filling, and may part one such band into several entries."]}, "r²SCAN, a meta-GGA": {"k_mesh": "6×6×6, shifted off Γ", "spin": "It was started with a moment, and the array's moments are all parallel. An edge's level is the two spins' mean.", "outcome": "The dopant mixes so strongly with the host's valence band that its holes are neither clearly free nor clearly bound, so they are given no number, Fermi level or mass.", "moment_bohr_magnetons": {"in_the_dopant's_sphere": 0.08, "in_its_neighbours'": 0.05}, "undoped_gap_eV": 2.605, "conduction_edge": {"shift_eV": 0.086, "weight_kept_percent": 99, "on_the_dopant_percent": 0.8, "split_in_the_minority_spin_between": [{"shift_eV": 0.067, "weight_percent": 85}, {"shift_eV": 0.225, "weight_percent": 14}], "minority_spin_over_majority_eV": 0.007}, "valence_edge": {"note": "It isn't well defined, since the dopant spreads its weight over levels that lie well apart.", "split_in_the_minority_spin_between": [{"shift_eV": -0.236, "weight_percent": 45}, {"shift_eV": 0.432, "weight_percent": 53}]}, "impurity_bands_in_the_gap": [{"spin": "majority", "mean_eV": 0.07, "range_eV": [-0.29, 0.29], "filled_percent": 77, "on_the_dopant_percent": 17, "on_its_neighbours_percent": 16, "can_hold_electrons": 1}, {"spin": "minority", "mean_eV": 0.21, "range_eV": [-0.14, 0.43], "filled_percent": 40, "on_the_dopant_percent": 19, "on_its_neighbours_percent": 19, "can_hold_electrons": 1}], "energies_looked_at_eV": [-0.9, 5.6]}, "TASK, a meta-GGA made for band gaps": {"k_mesh": "6×6×6, shifted off Γ", "spin": "It was started with a moment, and the array's moments are all parallel. An edge's level is the two spins' mean.", "outcome": "The dopant mixes so strongly with the host's valence band that its holes are neither clearly free nor clearly bound, so they are given no number, Fermi level or mass.", "moment_bohr_magnetons": {"cell": 0.65, "in_the_dopant's_sphere": 0.12, "in_its_neighbours'": 0.07}, "undoped_gap_eV": 2.955, "conduction_edge": {"shift_eV": 0.085, "weight_kept_percent": 99, "on_the_dopant_percent": 1.0, "minority_spin_over_majority_eV": 0.008}, "valence_edge": {"note": "It isn't well defined, since the dopant spreads its weight over levels that lie well apart.", "split_in_the_minority_spin_between": [{"shift_eV": -0.237, "weight_percent": 47}, {"shift_eV": 0.493, "weight_percent": 50}]}, "impurity_bands_in_the_gap": [{"spin": "majority", "mean_eV": 0.06, "range_eV": [-0.33, 0.29], "filled_percent": 85, "on_the_dopant_percent": 17, "on_its_neighbours_percent": 16, "can_hold_electrons": 1}, {"spin": "minority", "mean_eV": 0.26, "range_eV": [-0.11, 0.49], "filled_percent": 34, "on_the_dopant_percent": 20, "on_its_neighbours_percent": 19, "can_hold_electrons": 1}], "energies_looked_at_eV": [-0.9, 6.3]}, "LAK, a meta-GGA made for gaps and bonding": {"k_mesh": "6×6×6, shifted off Γ", "spin": "It was started with a moment, and the array's moments are all parallel. An edge's level is the two spins' mean.", "outcome": "The dopant mixes so strongly with the host's valence band that its holes are neither clearly free nor clearly bound, so they are given no number, Fermi level or mass.", "moment_bohr_magnetons": {"cell": 0.62, "in_the_dopant's_sphere": 0.11, "in_its_neighbours'": 0.07}, "undoped_gap_eV": 3.008, "conduction_edge": {"shift_eV": 0.081, "weight_kept_percent": 99, "on_the_dopant_percent": 0.8, "split_in_the_minority_spin_between": [{"shift_eV": 0.064, "weight_percent": 86}, {"shift_eV": 0.215, "weight_percent": 12}], "minority_spin_over_majority_eV": 0.005}, "valence_edge": {"note": "It isn't well defined, since the dopant spreads its weight over levels that lie well apart.", "split_in_the_minority_spin_between": [{"shift_eV": -0.233, "weight_percent": 46}, {"shift_eV": 0.469, "weight_percent": 51}]}, "impurity_bands_in_the_gap": [{"spin": "majority", "mean_eV": 0.06, "range_eV": [-0.29, 0.29], "filled_percent": 84, "on_the_dopant_percent": 17, "on_its_neighbours_percent": 16, "can_hold_electrons": 1}, {"spin": "minority", "mean_eV": 0.25, "range_eV": [-0.1, 0.47], "filled_percent": 35, "on_the_dopant_percent": 20, "on_its_neighbours_percent": 20, "can_hold_electrons": 1}], "energies_looked_at_eV": [-0.9, 6.0]}}, "run_times": ["PBEsol relaxation of a doped cell in VASP, 12 runs (72 atoms): 203 to 483 s each on 8 vCPUs (AMD EPYC).", "r²SCAN relaxation of a doped cell in VASP, 3 runs (72 atoms): 518 to 2,369 s each on 32 vCPUs (AMD EPYC).", "r²SCAN stress of the doped cell in VASP (72 atoms): 1,839 s on 32 vCPUs (Intel Xeon).", "r²SCAN stress of the undoped cell in VASP (72 atoms): 927 s on 32 vCPUs (AMD EPYC).", "r²SCAN bands of the doped cell in VASP (72 atoms): 1,122 s on 32 vCPUs (AMD EPYC).", "r²SCAN bands of the undoped cell in VASP (72 atoms): 351 s on 32 vCPUs (Intel Xeon).", "r²SCAN bands of the undoped cell with carriers in a uniform background in VASP (72 atoms): 429 s on 32 vCPUs (AMD EPYC).", "TASK bands of the doped cell in VASP (72 atoms): 1,029 s on 32 vCPUs (AMD EPYC).", "TASK bands of the undoped cell in VASP (72 atoms): 404 s on 32 vCPUs (AMD EPYC).", "TASK bands of the undoped cell with carriers in a uniform background in VASP (72 atoms): 441 s on 32 vCPUs (AMD EPYC).", "LAK bands of the doped cell in VASP (72 atoms): 1,235 s on 32 vCPUs (AMD EPYC).", "LAK bands of the undoped cell in VASP (72 atoms): 518 s on 32 vCPUs (AMD EPYC).", "LAK bands of the undoped cell with carriers in a uniform background in VASP (72 atoms): 402 s on 32 vCPUs (AMD EPYC).", "HSE06 bands of the doped cell in VASP (72 atoms): 3,278 s on 32 vCPUs (AMD EPYC).", "HSE06 bands of the undoped cell in VASP (72 atoms): 1,266 s on 32 vCPUs (AMD EPYC).", "HSE06 bands of the undoped cell with carriers in a uniform background in VASP (72 atoms): 1,173 s on 32 vCPUs (AMD EPYC)."]}